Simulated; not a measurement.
{"material": "amorphous Zr₄₆Hf₃₁Ta₂₃ oxide", "nominal_atomic_percent": {"Hf": 9.95, "O": 67.9, "Ta": 7.38, "Zr": 14.77}, "how_its_cells_were_made": "The learned potential PET-MAD-S 1.6 cooled 6 melts of about 102 atoms (starting temperature 4000 to 4500 K) at 89 to 98 K/ps, with its pressure corrected to DFT's, to 45% of their starting temperature, and then to 300 K in a few ps. VASP, in r²SCAN+rVV10 without spin, then relaxed each glass's atoms and volume at 0 K. Springs kept the hot anions from pairing. So fast a quench leaves more disorder than a real glass has, and the composition may really crystallise or unmix.", "cell": "Number 2 of 6. One cell's values scatter about the glass's.", "atoms_in_the_cell": {"Hf": 10, "O": 70, "Ta": 8, "Zr": 15}, "structure": {"method": "A learned potential's quench, last relaxed in r²SCAN+rVV10 by our DFT code.", "cubic_cell_side_angstrom": 10.771, "positions_angstrom": {"Hf": [[7.0, 8.42, 0.78], [5.76, 6.27, 6.13], [2.07, 7.14, 9.92], [6.14, 3.01, 6.71], [8.44, 0.88, 5.34], [2.53, 2.64, 1.22], [3.47, 1.39, 7.68], [4.38, 8.09, 2.99], [0.07, 7.68, 6.03], [9.57, 3.94, 6.32]], "O": [[10.67, 5.62, 6.6], [1.1, 6.52, 0.84], [1.58, 3.52, 10.44], [9.26, 10.57, 6.86], [3.4, 9.59, 4.4], [5.41, 4.85, 7.57], [5.32, 7.32, 1.27], [10.39, 1.39, 5.39], [1.56, 1.3, 8.39], [9.64, 8.09, 7.52], [0.4, 9.33, 4.84], [0.84, 3.4, 6.33], [3.01, 9.26, 1.87], [7.23, 1.22, 7.02], [4.95, 7.75, 4.96], [3.87, 1.05, 1.21], [1.92, 6.99, 6.06], [7.69, 7.25, 2.55], [2.96, 3.49, 7.53], [7.87, 4.32, 2.53], [4.57, 6.05, 3.16], [10.25, 6.78, 4.15], [9.54, 4.02, 10.75], [3.65, 5.88, 10.45], [7.89, 10.13, 4.25], [2.23, 1.02, 5.93], [1.45, 9.19, 7.14], [7.57, 5.77, 4.99], [7.78, 4.11, 7.43], [4.63, 1.81, 6.05], [3.72, 5.36, 5.72], [7.51, 1.7, 9.58], [7.23, 7.05, 7.17], [2.13, 7.52, 3.34], [2.45, 5.78, 8.31], [8.48, 1.65, 3.2], [6.64, 1.66, 1.52], [5.15, 2.48, 8.56], [5.55, 4.01, 4.92], [0.12, 9.56, 2.05], [1.83, 4.69, 4.44], [8.59, 5.87, 9.27], [1.05, 9.12, 10.37], [6.49, 7.71, 9.72], [7.02, 9.55, 7.95], [10.0, 3.81, 4.26], [3.48, 8.59, 9.81], [6.33, 4.53, 10.49], [4.15, 3.28, 0.03], [2.79, 4.69, 2.1], [5.8, 1.08, 3.89], [8.6, 9.45, 9.74], [8.32, 9.98, 1.43], [0.24, 6.57, 9.3], [10.04, 5.37, 2.01], [1.8, 0.61, 3.42], [5.98, 10.12, 10.6], [5.07, 3.71, 2.47], [1.4, 0.97, 0.32], [3.13, 2.63, 3.77], [9.81, 3.02, 8.22], [10.13, 0.42, 9.05], [4.03, 0.38, 9.45], [4.64, 7.58, 7.48], [7.75, 2.86, 5.29], [5.88, 9.44, 2.47], [8.97, 7.49, 0.37], [4.12, 10.16, 7.17], [0.76, 2.92, 2.39], [9.78, 1.55, 0.64]], "Ta": [[1.45, 9.53, 3.28], [1.93, 5.02, 6.6], [8.15, 7.68, 8.6], [8.19, 0.22, 8.46], [8.59, 5.99, 3.45], [7.16, 0.05, 2.65], [10.03, 6.03, 0.0], [3.83, 4.49, 3.96]], "Zr": [[7.92, 3.89, 9.4], [0.55, 0.17, 7.02], [4.92, 5.27, 1.09], [4.04, 4.41, 8.99], [3.38, 8.51, 6.25], [10.16, 10.19, 0.24], [5.45, 1.51, 10.62], [1.02, 2.54, 4.44], [2.77, 10.26, 0.14], [3.8, 0.83, 4.47], [1.13, 5.88, 2.82], [9.57, 3.06, 2.02], [5.15, 9.22, 8.83], [6.66, 2.95, 3.42], [0.19, 2.3, 9.75]]}}, "density": {"method": "The volume that VASP's r²SCAN+rVV10 gave after the learned potential's quench.", "known_error": "It was 4% from the measured density (root mean square) in 45 oxide glasses and dense films.", "g_per_cm3": 7.6}, "thermal_conductivity": {"method": "Calculated by the harmonic theory of Allen and Feldman, in r²SCAN+rVV10 without spin, by our plane-wave PAW DFT code. That relaxed the cell's atoms again at its volume, to 0.003 eV/Å, and found its force constants by perturbation theory, at 500 eV and Γ. They were interpolated to 4×4×4 wavevectors, with the long-ranged forces of the Born charges. A mode's diffusivity sums its couplings to the others by the heat flux, and we gave that sum's delta function a Gaussian's standard deviation of 1.1 meV, which is four spacings of the lower half of the modes. The modes have Bose–Einstein statistics, and the structure is frozen at every temperature. Anharmonicity, the long free paths of sound waves, any electrons' heat and a film's interfaces are left out.", "known_error": "It usually reads low, and it failed its check on films. For about 55 bulk oxide glasses at room temperature, it gave a median 0.8 of the measured value, and 0.65 to 1.1 for eight in ten. About a quarter of those were measured as diffusivities, which we multiplied by our own heat capacities. For 19 oxide and nitride films the median was 0.8 too, but that range was 0.5 to 1.6, and it predicted the changes between one laboratory's films no better than assuming none. In–Zn and In–Ga–Zn oxides read 0.45 to 0.75, and no oxide of Hf or Zr could be checked. Other temperatures are nearly unchecked, and the cold values can be much lower still, as Si₃N₄'s was at 100 K.", "at_300_k_w_per_m_k": 0.946, "along_x_y_and_z_at_300_k_w_per_m_k": [1.01, 0.881, 0.948], "by_temperature_w_per_m_k": {"100 K": 0.446, "150 K": 0.632, "200 K": 0.771, "250 K": 0.873, "300 K": 0.946, "400 K": 1.04, "500 K": 1.09, "600 K": 1.12}}, "dielectric_response": {"method": "Perturbation theory in r²SCAN+rVV10 by our DFT code, on a shifted 2×2×2 mesh, with the ions' part from the harmonic modes at Γ. One soft mode can dominate that part in a cell.", "known_error": "These weren't themselves checked against measurements. In 356 oxide cells both constants were a median 2% above those of a method in VASP, whose static constant erred by about 25% against measured oxides. That one was 1.6 to 1.8 times too high for five of nine films with much La or Zr, and only 0.4 to 0.6 of the four highest measured constants, those of Nb₂O₅, SrTa₂O₆, LaLuO₃ and a bismuth borate.", "electronic_dielectric_constant": 4.72, "static_dielectric_constant": 22.3, "mean_born_charges_e": {"Hf": 5.3, "O": -2.54, "Ta": 5.84, "Zr": 5.19}}, "run_times": ["r²SCAN+rVV10 relaxation, perturbation theory with a field and Allen–Feldman sums in our DFT code (103 atoms): 690 s on 16 vCPUs (AMD EPYC)."]}